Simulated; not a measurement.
{"formula": "Ba2HgPuS5", "space_group": "Cc", "property": "relaxed structure and formation energy", "method": {"name": "r²SCAN+rVV10", "program": "dft", "known_error": "On compounds of Pa to Cm in our tests, with or without rVV10, it missed over 50 measured formation enthalpies by 0.07 to 0.08 eV per atom and 147 volumes by 2.2% on average."}, "notes": ["A learned potential took the relaxation's first steps, and DFT finished it. No distortion of lower symmetry was looked for, except any that an order of spins or orbitals brings, so the crystal may be unstable against one.", "In our tests the cohesive energies of Th to Cm missed by up to 1 eV per atom.", "The density takes Pu's mass number as 244.", "A label such as Ba1 counts that element's sites, in the structure's order.", "A partly filled 5f shell has several states in r²SCAN, and a calculation can end in one that is up to 0.1 eV per atom above the lowest, with another gap and another ranking of the magnetic orders. An order of the 5f electrons can distort a crystal far more here than it really does: in our tests it strained a cubic one by 3.5%.", "The moments on plutonium are the spins alone, without the orbital moment, which opposes the spin and is usually as large or larger. The real moments on plutonium, and their order, may be quite different, or they may vanish. With five 5f electrons plutonium's real moment is about 1 μB at most, and with six it is zero, so a larger spin here doesn't mean a larger real moment.", "Plutonium has no stable isotope, so this crystal is radioactive.", "The calculation leaves out spin–orbit coupling, which may narrow its gap.", "r²SCAN+rVV10 can choose the wrong magnetic order, or give one to a crystal that really has none."], "caution": "Some of these results are doubtful; see the notes after them.", "structure": {"cell": {"a": 4.16, "b": 17.996, "c": 12.742, "beta": 90.29}, "sites": [["Ba", "4a", 0, 0.1126, 0], ["Ba", "4a", 0.0004, 0.1279, 0.3766], ["Hg", "4a", 0.0371, 0.4623, 0.2381], ["Pu", "4a", 0.004, 0.2063, 0.676], ["S", "4a", 0.0033, 0.2884, 0.0384], ["S", "4a", 0.0064, 0.3046, 0.3158], ["S", "4a", 0.025, 0.0577, 0.6287], ["S", "4a", 0.498, 0.0038, 0.4189], ["S", "4a", 0.4976, 0.1478, 0.1851]], "relaxed_in": "r²SCAN+rVV10", "before_relaxation": {"source": "a calculated one from the Alexandria database", "space_group": "Cmc2_1", "cell": {"a": 4.188, "b": 18.27, "c": 12.908}, "sites": [["Ba", "4a", 0, 0.113, 0], ["Ba", "4a", 0, 0.1282, 0.3749], ["Hg", "4a", 0, 0.4578, 0.2378], ["Pu", "4a", 0, 0.2069, 0.6738], ["S", "4a", 0, 0.0607, 0.627], ["S", "4a", 0, 0.2879, 0.0391], ["S", "4a", 0, 0.3033, 0.3113], ["S", "4a", 0, 0.3513, 0.6837], ["S", "4a", 0, 0.4968, 0.917]]}}, "values": {"formation_energy_eV_per_atom": -1.799, "cohesive_energy_eV_per_atom": 4.5, "band_gap_eV": 0.45, "gap_is_direct": false, "least_direct_gap_eV": 0.72, "density_g_per_cm3": 6.13, "volume_Å3_per_atom": 26.5, "magnetic_order": "ferromagnetic", "kind_of_order_is_decided_in_this_method": false, "net_moment_μB_per_formula_unit": 4.0, "dimensions_of_bonding": 3, "is_polar": true, "nearest_neighbours_Å": {"Hg–S": 2.43, "Pu–S": 2.63, "Ba–S": 3.09}, "neighbours": {"Ba1": "8 S at 3.13 to 3.50 Å", "Ba2": "8 S at 3.09 to 3.45 Å", "Hg": "4 S (3 at 2.43 to 2.57 and 1 at 3.01 Å) [HgS₄, with angles of 89 to 129°; 1 more S at 3.41 Å]", "Pu": "6 S at 2.63 to 2.75 Å [PuS₆ octahedron, angles 81 to 100°]", "S1": "2 Pu at 2.72 and 2.73 Å (100° apart) and 3 Ba (1 at 3.20 and 2 at 3.29 Å)", "S2": "2 Pu at 2.75 Å, 1 Hg at 3.01 Å and 3 Ba (1 at 3.27, 1 at 3.45 and 1 at 3.50 Å)", "S3": "2 Hg at 2.49 and 2.57 Å, 1 Pu at 2.74 Å and 2 Ba at 3.45 and 3.48 Å", "S4": "1 Hg at 2.43 Å and 4 Ba (1 at 3.09, 1 at 3.11 and 2 at 3.13 Å)", "S5": "1 Pu at 2.63 Å and 4 Ba (1 at 3.19, 1 at 3.22 and 2 at 3.23 Å)"}, "shortest_distances_of_other_pairs_Å": {"Hg–Pu": 3.69, "Ba–Hg": 3.96}}, "notes_on_the_results": {"notes": ["The crystal's relaxation began in space group Cmc2_1 with 18 atoms in the primitive cell, and didn't keep that symmetry.", "Through its 8 S, Ba1 shares faces with 3 Ba, edges with 3 Ba, 2 Hg and 3 Pu, and corners with 4 Ba, 2 Hg and 3 Pu. Through its 8 S, Ba2 shares faces with 3 Ba and 1 Pu, edges with 3 Ba and 2 Pu, and corners with 4 Ba, 5 Hg and 2 Pu. Through its 4 S, Hg shares edges with 2 Ba and 2 Pu, and corners with 7 Ba and 2 Hg (Hg–S–Hg 111°). Through its 6 S, Pu shares a face with 1 Ba, edges with 5 Ba, 2 Hg and 2 Pu, and corners with 5 Ba.", "The formation energy is relative to bcc Ba, solid Hg, distorted δ-Pu (not its usual form, antiferromagnetic in r²SCAN+rVV10, unlike the real metal) and orthorhombic S₈.", "No energy above the hull was calculated in this method.", "The magnetic order is undecided, since the lowest states are too close to rank with confidence.", "The band gap is indirect, from Γ to the zone-boundary point k = (0.5, 0.5, −0.5). Both edges of the gap belong to the majority spin. The least direct gap within one spin lies at Γ. r²SCAN puts the filled 5f levels of plutonium too high and the empty ones too low, so the real gap may be much wider than r²SCAN's. Here k is in the reciprocal axes of the conventional cell.", "The f electrons can settle in several states here, and a plain start needn't reach the lowest. So after a first relaxation and search of the magnetic orders, the DFT code searched for it, on coarse settings and with no symmetry imposed. The r²SCAN+rVV10 structure and order were then found again, starting from that search's orbitals. A lower state may still exist, as in a larger cell. Each search of the orbitals was also tried with a negligible U, of 10⁻⁶ eV, which can change where it ends. The crystal isn't compared with competing phases, since their orbitals weren't searched in that way. The ground state wasn't run with spin–orbit coupling."]}, "run_times": {"relaxation_and_ground_state": ["The learned potential PET-OMat, first guess at the structure, which DFT may not use (18 atoms): 11 s on 4 vCPUs (AMD EPYC).", "r²SCAN+rVV10 single point, 19 runs (spin-polarised): from 91 s (18 atoms, 48 k-points, light settings) to 27 min (36 atoms, 24 k-points, light settings) on 4 vCPUs (Intel Xeon), summing to 2.4 h.", "r²SCAN+rVV10 single point, 16 runs (spin-polarised): from 24 s (18 atoms, 24 k-points, light settings) to 24 min (72 atoms, 12 k-points, light settings) on 16 vCPUs, summing to 2.0 h.", "r²SCAN+rVV10 relaxation, 4 runs (spin-polarised): from 4.6 min (18 atoms, 81 k-points, 2 steps) to 18 min (36 atoms, 54 k-points, 2 steps) on 16 vCPUs, summing to 41 min.", "r²SCAN+rVV10 relaxation, 3 runs (18 atoms, spin-polarised): from 11 min (180 k-points, 2 steps) to 23 min (81 k-points, 7 steps) on 32 vCPUs (Intel Xeon), summing to 57 min.", "r²SCAN+rVV10 relaxation (18 atoms, 45 k-points, spin-polarised, 13 steps): 40 min on 4 vCPUs (Intel Xeon).", "r²SCAN+rVV10 search for the lowest filling of the orbitals, 6 runs (spin-polarised, light settings): from 2.9 min (18 atoms, 12 k-points) to 9.0 min (36 atoms, 12 k-points) on 4 vCPUs (Intel Xeon), summing to 38 min.", "r²SCAN+rVV10 single point with band energies (18 atoms, 108 k-points, bands at 98 k-points, spin-polarised): 4.7 min on 16 vCPUs (Intel Xeon).", "r²SCAN+rVV10 single point with band energies (18 atoms, 108 k-points, bands at 27 k-points, spin-polarised): 15 min on 4 vCPUs (Intel Xeon).", "Together these used 89 vCPU-hours."]}}